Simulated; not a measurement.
{"formula": "Mn2FeCoP2", "space_group": "Pmc2_1", "property": "altermagnetism and spin splitting", "method": {"name": "r²SCAN", "program": "dft", "known_error": "Its classing of a given order agreed with a second analysis for all 137 antiferromagnets in our tests, so it is as sure as the calculated order and structure."}, "notes": ["These values belong to the calculated collinear order, which may well not be the real one, and another order would have others.", "The remaining notes are on the crystal's structure and ground state.", "r²SCAN puts the magnetic metals Cr, Fe and Co too low in energy beside many of their compounds, so one that has been made can seem unstable, most of all where that element is among its competing phases.", "A non-collinear magnetic order, of which none was calculated, may be lower.", "r²SCAN can give a metal moments that are too large, or that the real one lacks, and can choose the wrong order.", "r²SCAN's large moments on Mn made several metals' volumes over 5% too large in our tests."], "caution": "The crystal's structure or ground state is in some doubt; see the notes after the results.", "values": {"is_altermagnet": false, "largest_spin_moment_within_a_sphere_μB": 3.46, "best_other_order_less_best_altermagnet_meV_per_magnetic_atom": -44}, "structure": {"cell": {"a": 3.569, "b": 6.603, "c": 5.949}, "sites": [["Mn", "2a", 0, 0.0764, 0], ["Mn", "2b", 0.5, 0.4229, 0.0352], ["Fe", "2a", 0, 0.3142, 0.3677], ["Co", "2b", 0.5, 0.1838, 0.6638], ["P", "2a", 0, 0.3719, 0.7387], ["P", "2b", 0.5, 0.1242, 0.2973]], "relaxed_in": "r²SCAN", "starting_structure": "a calculated one from the Materials Project"}, "ground_state": {"method": "r²SCAN", "program": "dft", "energy_above_hull_meV_per_atom": 12, "magnetic_order": "antiferromagnetic"}, "notes_on_the_results": {"notes": ["In the calculated order, spins are parallel out to 2.69 Å, and opposed in all of the Fe–Mn2 pairs at 2.76 Å and in all of the Mn1–Mn2 pairs at 2.91 Å. An element's sites are numbered as they come in the structure. The real crystal's pattern can be another.", "It isn't an altermagnet, since a translation takes one spin's atoms to the other's, which makes the two spins' bands the same at every k-point. Of the orders that were searched, the best altermagnet lies 44 meV per Mn or Fe atom higher. That compares the best order of each sort on the structure and k-points of the search's rougher runs, and so leaves out what each gains by relaxing.", "The remaining notes are on the crystal's structure and ground state.", "Against the structure on which the magnetic orders were first compared, the lowest one's relaxation strains the crystal by up to 1.7% and shifts atoms by up to 0.05 Å."]}}